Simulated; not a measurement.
{"fragment": "Ni(CH2CHCH2)2", "formula": "NiC6H10", "covered_by": "N(CH3)2*, 3 in the cell, or 2.9 a nm²", "face": "δ-Ni₂Si(100)", "about": "Part of a network of reactions for the thermal atomic layer deposition of Ni2Si on itself. The slab was cut from the crystal at rev-vdW-DF2's lattice (a = 5.016, b = 3.715, c = 7.040 Å), and is 6.9 Å thick, with its lowest 44% of atoms held and Ni outermost. In rev-vdW-DF2 it had the lowest surface energy, by only 1 to 3%, of 57 endings of 9 low-index faces that aren't polar, each in its smallest cell, at chemical potentials midway between those of the film's equilibria with its two neighbouring solids. In rev-vdW-DF2's tests of this slab with Cl, CO and an adatom, a finer k-mesh than the energies' moved an energy of adsorption by up to 0.007 eV (0.5%), a wider cell (where the site was the same) by 0.009 eV (0.7%), and more held layers by 0.07 eV (5.0%), where the percentages are of those energies' mean size. The film is taken to be this form of the crystal, though it may grow in another, or be amorphous.", "method": "Plane-wave PAW DFT in our DFT code. rev-vdW-DF2 made the structures and vibrations, from starts that learned potentials proposed, and r²SCAN+rVV10, optB88-vdW and RPBE are single points on those structures. optB88-vdW is close kin to rev-vdW-DF2, so their agreement shows little. RPBE has no dispersion, so it binds large fragments too weakly, to the slab and to each other. A star marks what is adsorbed. Energies are electronic, with no zero-point energy unless they say so. PET-MAD ran with D3 dispersion. The slab is Ni48Si24, with its lowest 32 atoms held, in a cell of 1.05 nm² by 27.5 Å, with a dipole correction. Its k-mesh is 2×2 shifted for structures and 3×3 for energies, which are extrapolated from a Gaussian smearing of 0.2 eV. Each energy had a search for lower electronic states. rev-vdW-DF2's also tested for a magnet, and the other methods have spin only where it found one. In a bond or a structure the slab's atoms are marked (s) and the layer's (l), and z is from the slab's highest atom under the layer alone. Atoms count as bonded within 1.22 times the sum of their covalent radii plus 0.1 Å, and hollows of different stacking aren't told apart. Wavenumbers are with the slab held still, so by the reduced mass the stretch of a bond to one of its atoms is too low, by up to about half where that atom is much the lighter. The layer is held still too, so the stretch of a heavy atom's bond to one of its light atoms can be several times too low. The layer's copies are spectators, and whatever the equation names is added to them. Every structure has that same count, which stay whole on the slab but are arranged anew, and its energy is taken against the layer alone, as its own search arranged it, which needn't be the lowest way. What is added can squeeze the spectators into the rest of a small cell, which can cost more than on a wide face at this coverage. Only a metal atom that is added, bare or in a complex, may bond to spectators, and not if one of its ligands is their like. Any other bond to one counts as another species, and so as another step. Whether such a layer would form, or last at a process's temperature, isn't tested here.", "the_layer_alone_in_rev-vdW-DF2": {"copies_by_their_bonds": {"N to 1 Ni and 1 Si": 3}, "it_rebuilds_the_face": "It moves atoms of the slab by up to about 0.8 Å."}, "known_errors": ["Against 9 binding energies of H, O and small molecules on Ru, Rh and Ir, derived from measurements, the mean absolute error was 0.33 eV (29% of the mean size) in rev-vdW-DF2, 0.49 (43%) in r²SCAN+rVV10, 0.33 (29%) in optB88-vdW and 0.29 (25%) in RPBE. In rev-vdW-DF2, all of them were too strong. RPBE's error is mostly that of NH₃ and two alkanes, which it binds too weakly or not at all. In rev-vdW-DF2, 7 differences between them of over 0.2 eV (0.61 on average) were 25% off, and 100% had the right sign. So rev-vdW-DF2 missed our pass mark (0.2 eV and 25%, with differences under 50% off and 85% right in sign). Trends between faces are barely tested. No measured case had a halogen, a precursor or a large ligand, or was on Mo or a compound.", "In all 26 whole reactions that were checked against tabulated enthalpies (of metal halides, carbonyls and RuO₄), all four methods put the way from the gaseous precursor to the film too far uphill, by a mean 1.6 to 1.9 eV a molecule (47% to 57% of the mean size). Their spread doesn't show this error, and how it's shared among the steps is unknown.", "That check is of clean faces. Among spectators only two values were checked, water's binding among O on Ru and CO's barrier to burning among O on Rh (with 0.44 of a layer, against the measured 0.5), and the mean absolute error was 0.18 eV (20% of the mean size) in rev-vdW-DF2, 0.33 (37%) in r²SCAN+rVV10, 0.18 (21%) in optB88-vdW and 0.27 (30%) in RPBE. These are too few for a pass.", "A lower arrangement may exist. A fragment that is no step's reactant has seldom had such a start.", "Of 161 random states and tops on covered faces, a search twice as long from another seed found one lower by over 0.1 eV for 29 (18%), by 1.12 eV at most, and only a higher one for 25. It found one for 1 of the 2 that had none.", "In 14 random cases with no spin in the narrower cells, VASP's r²SCAN+rVV10 gave the saddles' heights over their two ends within 0.008 eV of this program's on average (1.0% of their mean size), and 0.04 eV at worst."], "search": "The learned potential PET-MAD relaxed 112 starts, and then 64 changes to the lowest. The starts brought the free molecule down onto the layer or into a hole in it, or took its poses from the clean face, so a lower form may lie behind a barrier. One more had DFT's state on the clean face, held while the spectators settled. Another learned potential relaxed the lowest again. DFT relaxed 7 of the proposed structures.", "reaction": "Ni(CH2CHCH2)2(g) → Ni(CH2CHCH2)2*", "its_energy_eV": {"covered": {"rev-vdW-DF2": -1.48, "r²SCAN+rVV10": -1.77, "optB88-vdW": -1.38, "RPBE": 0.88, "range": "2.65 eV, 192% of their mean size (0.39 eV without RPBE)", "signs": "differ, but only by RPBE's"}, "clean": {"rev-vdW-DF2": -3.05, "r²SCAN+rVV10": -3.36, "optB88-vdW": -2.93, "RPBE": -1.37}}, "rise_from_the_clean_face_eV": {"rev-vdW-DF2": 1.57, "r²SCAN+rVV10": 1.59, "optB88-vdW": 1.55, "RPBE": 2.25, "range": "0.70 eV, 40% of their mean size (0.04 eV without RPBE)", "signs": "agree"}, "entrance": "PET-MAD pressed the molecule through the layer onto the slab and lifted it off in several ways, and DFT relaxed only the highest point of the lowest one or two, with the height of its centre held and springs that keep its bonds from stretching far, which can raise it. A point whose layer then moved by over 0.8 Å is passed over, so the easiest way in may be lower. It lay 4.8 Å from the slab, and at -0.19 eV against the free molecule in rev-vdW-DF2. So no clear barrier over the gas was seen, but the potential may hide one further in.", "in_rev-vdW-DF2": {"bonded": "Ni to 2 Ni and 2 Si; C to 2 Ni; C to 1 Ni (×3); H to 1 Ni", "bonded_on_the_clean_face": "Ni to 3 Ni and 2 Si; C to 1 Ni (×4); C to 2 Ni; H to 1 Ni", "bonds_to_the_slab_Å": {"Ni1–Si(s)": [2.27, 2.36], "Ni1–Ni(s)": [2.49, 2.67], "C7–Ni(s)": [2.04, 2.25], "C10–Ni(s)": [2.02], "C13–Ni(s)": [2.18], "C15–Ni(s)": [2.27], "H17–Ni(s)": [1.82]}, "own_bonds_Å": {"Ni1–C2": 2.08, "C2–C5": 1.41, "C5–C7": 1.46, "C10–C13": 1.4, "Ni1–C15": 2.08, "C13–C15": 1.47}, "bader_charge_e": -0.57, "bader_charges_e": {"Ni1": 0.17, "C2": -0.15, "C5": -0.08, "C7": -0.21, "C10": -0.14, "C13": -0.09, "C15": -0.21}, "work_function_eV": {"the_layer_alone": 3.64, "with_it": 3.7}, "wavenumbers_cm-1": "97 115 135 154 162 182 198 221 230 266 297 366 372 439 444 447 461 679 695 699 712 812 839 878 897 922 932 963 979 1007 1069 1175 1177 1244 1248 1345 1367 1384 1392 1460 1466 2539 2874 2980 3003 3033 3041 3045 3064 3091 3172", "to_the_nearest_spectators_Å": ["H8–H(l) 1.83", "H14–H(l) 2.14", "H12–C(l) 2.34"], "structure_Å": "Ni1 0.00 0.00 0.45; C2 -0.68 -1.21 2.00; H3 0.03 -0.95 2.79; H4 -0.72 -2.28 1.75; C5 -1.86 -0.45 1.90; H6 -1.84 0.55 2.35; C7 -3.19 -0.89 1.51; H8 -3.38 -1.95 1.76; H9 -3.97 -0.24 1.90; C10 3.34 1.11 1.90; H11 4.15 0.51 2.34; H12 3.50 2.18 1.89; C13 2.03 0.62 1.98; H14 1.89 -0.37 2.41; C15 0.81 1.41 1.75; H16 0.06 1.34 2.55; H17 1.09 2.51 1.64; Ni(s) -0.74 -0.84 -1.97; Ni(s) 1.06 0.91 -1.61; Si(s) 1.58 -1.24 -0.79; Si(s) -1.19 1.38 -0.90; Ni(s) -2.65 -0.31 -0.37; Ni(s) -4.32 -2.03 -0.07; Ni(s) 2.99 0.46 0.02; Ni(s) 0.46 2.73 -0.06; H(l) -3.26 -3.63 2.48; H(l) 3.19 -2.03 2.78; C(l) 4.83 4.09 1.65"}, "notes": ["Ni(CH2CHCH2)2* is bound differently on the clean face (Ni to 3 Ni and 2 Si; C to 1 Ni (×4); C to 2 Ni; H to 1 Ni), so the two faces' values are of unlike states."], "doubts": ["Some of these results are doubtful; see the notes after them."], "notes_on_the_results": {"doubts": ["In rev-vdW-DF2 1 of 7 starts of Ni(CH2CHCH2)2* didn't stay as they were. The lowest of those became Ni(CH2CHCH2)* + CH2CHCH2*, 0.28 eV above the given state, which may be short-lived."]}, "run_times": ["a search for a fragment's layers with the learned potential PET-MAD (144 atoms): 4,009 s on 16 vCPUs (AMD EPYC).", "anneals by molecular dynamics, and relaxations with a learned potential, and not DFT (99 atoms): 68 s on one shared H100.", "relaxations with a learned potential, and not DFT, 2 runs (99 to 116 atoms): 1 to 2 s each on one shared H100.", "rev-vdW-DF2 relaxation of a slab in our DFT code, 12 runs (99 to 116 atoms): 47 to 630 s each on 16 vCPUs (AMD EPYC, Intel Xeon).", "rev-vdW-DF2 single point on a slab in our DFT code, with a search for lower electronic states, 8 runs (99 to 116 atoms): 33 to 993 s each on 16 vCPUs (AMD EPYC, Intel Xeon).", "a search for a fragment's poses with the learned potential PET-MAD (89 atoms): 1,311 s on 16 vCPUs (AMD EPYC).", "a search for a fragment's poses among spectators with the learned potential PET-MAD (116 atoms): 1,983 s on 16 vCPUs (AMD EPYC).", "a search for spectators' places around a held fragment with the learned potential PET-MAD (116 atoms): 534 s on 16 vCPUs (Intel Xeon).", "r²SCAN+rVV10 single point on a slab in our DFT code, with a search for lower electronic states, 4 runs (99 to 116 atoms): 129 to 394 s each on 16 vCPUs (AMD EPYC, Intel Xeon).", "optB88-vdW single point on a slab in our DFT code, with a search for lower electronic states, 4 runs (99 to 116 atoms): 65 to 251 s each on 16 vCPUs (AMD EPYC, Intel Xeon).", "RPBE single point on a slab in our DFT code, with a search for lower electronic states, 4 runs (99 to 116 atoms): 39 to 158 s each on 16 vCPUs (AMD EPYC, Intel Xeon).", "rev-vdW-DF2 force constants of an adsorbate by finite differences in our DFT code, 3 runs (116 atoms): 685 to 1,216 s each on 16 vCPUs (AMD EPYC, Intel Xeon).", "rev-vdW-DF2 relaxation with a molecule's height held in our DFT code, with the learned potential PET-MAD choosing the steps, 2 runs (116 atoms): 175 to 314 s each on 16 vCPUs (Intel Xeon)."]}